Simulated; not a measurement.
{"formula": "NiPt2Sn8", "space_group": "P-1", "property": "electric field gradients and quadrupole couplings", "method": {"name": "r²SCAN", "program": "our DFT code", "known_error": "These runs use's own PAW data, which differ from the ground state's."}, "notes": ["The gradients are for atoms at rest. Vzz is the tensor's principal value of largest size. A coupling is the size of eQVzz/h, for the isotope's tabulated quadrupole moment Q (Stone, IAEA, INDC(NDS)-0833, 2021). A site's number counts its element's sites in the structure's order.", "Spin–orbit coupling is left out, which can move the gradients at and beside Pt and Sn. In our tests it moved some heavy elements' by next to nothing, and Bi's in Bi₂Se₃ by over half.", "We haven't compared a gradient at Pt with measurement, so the known error doesn't cover it.", "The remaining notes are on the crystal's structure and ground state.", "r²SCAN puts grey tin, the reference for Sn, about 0.1 eV per atom too far below white tin, the metal (against the real difference in Mehl et al., arXiv:2010.07168). So a metal's formation energy can be about 0.1 eV too high for each Sn atom, as our fit to measured intermetallics also finds, with a wide scatter. That changes its energy above the hull only where elemental Sn is a competing phase."], "caution": "Some of these results are doubtful; see the notes after them.", "values": {"sites": {"Ni": {"Vzz_1e21_V_per_m2": 2.15, "asymmetry": 0.52, "isotope": "61Ni", "quadrupole_coupling_size_MHz": 8.42, "highest_NQR_line_MHz": 4.39}, "Pt": {"Vzz_1e21_V_per_m2": 10.2, "asymmetry": 0.19, "Vzz_axis": "at 89° to its shortest bond (to Sn)"}, "Sn1": {"Vzz_1e21_V_per_m2": 6.09, "asymmetry": 0.73}, "Sn2": {"Vzz_1e21_V_per_m2": 18.7, "asymmetry": 0.97}, "Sn3": {"Vzz_1e21_V_per_m2": 19.6, "asymmetry": 0.67}, "Sn4": {"Vzz_1e21_V_per_m2": -17.9, "asymmetry": 0.83}}}, "structure": {"cell": {"a": 5.598, "b": 6.817, "c": 7.036, "alpha": 105.95, "beta": 91.57, "gamma": 98.07}, "sites": [["Ni", "1a", 0, 0, 0], ["Pt", "2i", 0.3314, 0.4331, 0.6273], ["Sn", "2i", 0.1732, 0.6791, 0.4054], ["Sn", "2i", 0.1802, 0.6691, 0.9602], ["Sn", "2i", 0.2776, 0.0838, 0.7423], ["Sn", "2i", 0.3391, 0.1889, 0.2527]], "relaxed_in": "r²SCAN", "starting_structure": "a calculated one from the Alexandria database"}, "ground_state": {"method": "r²SCAN", "program": "our DFT code", "energy_above_hull_meV_per_atom": 109, "magnetic_order": "none"}, "notes_on_the_results": {"notes": ["By Löwdin's projections in our DFT code, Pt's d orbitals hold 9.06 electrons, and dxy + dx²−y² − (dxz + dyz)/2 − dz² is −0.05, with z along the axis of Vzz. These counts move charge from anions to cations, so they compare only between sites with like neighbours, and to about 0.03 electron. A positive imbalance makes Vzz more positive, but uneven p orbitals, which aren't counted, often outweigh it.", "The gradient at Pt is what is left of large parts that cancel.", "The gradient at Ni is less sure than the known error says. In our repeats of gradients over 0.3 × 10²¹ V/m² that passed our other checks, our DFT code's and VASP's sizes differed by over a quarter at 17 of 48 sites of Ni, against 4% of the sites of most other elements.", "At Ni, Sn1, Sn2, Sn3 and Sn4, a coarser mesh of k-points may change the gradient by up to a quarter, or by 0.04 × 10²¹ V/m² where it is small.", "Where the asymmetry is near 1, Vzz's sign and axis say little.", "The remaining notes are on the crystal's structure and ground state.", "Started from a learned potential's guess instead, DFT relaxes the crystal into another form, with space group P-1 and 23.31 Å³ per atom, which is 4 meV per atom lower."]}, "run_times": {"this_property": ["Our DFT code, r²SCAN single point with electric field gradients (11 atoms, 756 k-points): 33 s on 16 vCPUs (AMD EPYC).", "Our DFT code, r²SCAN single point with electric field gradients on a coarser k-mesh as a check (11 atoms, 360 k-points): 88 s on 4 vCPUs (Intel Xeon).", "Our DFT code, r²SCAN single point (11 atoms, 360 k-points): 37 s on 16 vCPUs (AMD EPYC).", "Together these used 25 vCPU-minutes."]}}